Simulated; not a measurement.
{"formula": "La2MgIr2", "space_group": "P4/mbm", "property": "relaxed structure and formation energy", "method": {"name": "r²SCAN", "program": "our DFT code", "known_error": "On alloys and other crystals with few anions or none in our tests, it missed measured formation enthalpies by 0.05 eV per atom and volumes by 1.5% on average. Its competing phases and elements may have used any of our builds. Put on one zero, their energies agreed within 0.13 meV per atom in nine of ten, but about one magnetic run in fifty ended in another state."}, "notes": ["A learned potential took the relaxation's first steps, and DFT finished it. No distortion of lower symmetry was looked for, except any that an order of spins or orbitals brings, so the crystal may be unstable against one.", "The values with spin–orbit coupling rest on a further run, with no atom moved. All the others leave it out. In our tests on six compounds, our DFT code and VASP differed by 0.01 eV per atom on average in the coupling's effect on the formation energy.", "The hull is built from a list of measured and predicted phases of these elements, in the same method. Most of those were relaxed by a learned potential and then loosely by DFT, which in a few left the potential's cell as it was.", "In our tests the cohesive energies of 22 transition metals missed by 0.4 eV per atom on average, and a compound carries its elements' errors in proportion.", "The states at the Fermi level are averaged over about 0.1 eV.", "The formation energy is relative to double hcp La, hcp Mg and fcc Ir."], "values": {"formation_energy_eV_per_atom": -0.615, "energy_above_hull_meV_per_atom": 98, "cohesive_energy_eV_per_atom": 5.38, "band_gap_eV": 0.0, "states_at_fermi_level_per_eV_per_atom": 0.16, "unenhanced_sommerfeld_coefficient_mJ_per_K2_per_mol_of_atoms": 0.38, "density_g_per_cm3": 9.66, "volume_Å3_per_atom": 23.61, "magnetic_order": "none", "formation_energy_with_spin_orbit_eV_per_atom": -0.574, "band_gap_with_spin_orbit_eV": 0.0, "states_at_fermi_level_with_spin_orbit_per_eV_per_atom": 0.22, "dimensions_of_bonding": 3, "is_polar": false, "nearest_neighbours_Å": {"La–Ir": 2.88, "Mg–Ir": 2.97}, "neighbours": {"La": "6 Ir (2 at 2.88 and 4 at 3.09 Å), 4 Mg at 3.51 Å and 1 La at 3.52 Å", "Mg": "4 Ir at 2.97 Å and 8 La at 3.51 Å", "Ir": "6 La (2 at 2.88 and 4 at 3.09 Å), 2 Mg at 2.97 Å and 1 Ir at 3.24 Å"}, "shortest_distances_of_other_pairs_Å": {"Mg–Mg": 3.92}, "lowest_mixture_of_other_formulas": [{"formula": "LaMgIr", "space_group": "Pnma", "share_of_atoms": 0.6, "formation_energy_eV_per_atom": -0.655, "structure_is_from": "Alexandria"}, {"formula": "LaIr", "space_group": "P6_3/mmc", "share_of_atoms": 0.4, "formation_energy_eV_per_atom": -0.8, "structure_is_from": "Alexandria"}], "energy_above_that_mixture_meV_per_atom": 98}, "structure": {"cell": {"a": 7.762, "c": 3.918}, "sites": [["La", "4g", 0.1603, 0.6603, 0], ["Mg", "2b", 0, 0, 0.5], ["Ir", "4h", 0.3525, 0.8525, 0.5]], "relaxed_in": "r²SCAN", "before_relaxation": {"source": "a calculated one from the Open Quantum Materials Database", "space_group": "P4/mbm", "cell": {"a": 7.773, "c": 3.933}, "sites": [["La", "4g", 0.1613, 0.6613, 0], ["Mg", "2b", 0, 0, 0.5], ["Ir", "4h", 0.3558, 0.8558, 0.5]]}}, "notes_on_the_results": {"notes": ["Another structure of this formula, one from Alexandria in space group C2/c, lies 69 meV per atom below the crystal. That structure has a formation energy of −0.684 eV per atom and 23.4 Å³ per atom, and is listed with 10 atoms in its primitive cell. On its own mesh of k-points, that structure's gap is zero in r²SCAN.", "No lower state came from starting with parallel spins.", "Its electrons could fill whole bands, but these overlap the next by at least 0.71 eV."]}, "run_times": {"relaxation_and_ground_state": ["The learned potential PET-MAD, first guess at the structure, which DFT may not use (10 atoms): 15 s on 4 vCPUs (AMD EPYC).", "Our DFT code, r²SCAN single point, 5 runs (10 atoms): from 18 s (160 k-points, light settings) to 37 s (160 k-points, spin-polarised, light settings) on 4 vCPUs (Intel Xeon), summing to 2.3 min.", "Our DFT code, r²SCAN relaxation (10 atoms, 160 k-points, 5 steps): 15 s on 16 vCPUs (Intel Xeon).", "Our DFT code, r²SCAN single point with band energies, 2 runs (10 atoms, 180 k-points): 13 s (bands at 118 k-points) and 20 s (bands at 330 k-points) on 16 vCPUs (Intel Xeon).", "Our DFT code, r²SCAN single point with band energies, 2 runs (10 atoms, 180 k-points): 25 s (bands at 27 k-points) and 33 s (bands at 35 k-points) on 4 vCPUs (Intel Xeon).", "Our DFT code, r²SCAN single point with density of states (10 atoms, 108 k-points, 864-point k-mesh for the density of states): 37 s on 4 vCPUs (Intel Xeon).", "Our DFT code, r²SCAN+SOC single point with density of states (10 atoms, 108 k-points, 864-point k-mesh for the density of states): 31 s on 16 vCPUs (Intel Xeon).", "Together these used 38 vCPU-minutes."]}}